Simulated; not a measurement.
{"formula": "C7H10ClN", "space_group": "Pca2_1", "property": "band gap", "method": {"name": "HSE06, without phonons or spin–orbit coupling, but for the values that name the coupling", "program": "dft", "known_error": "In our tests on crystals of molecules or rare-gas atoms, HSE06's gap was 2 to 4.6 eV narrower than our G₀W₀'s and 3.8 narrower than one measured band gap, though 0.3 above one edge of absorption."}, "notes": ["Coordinates of k are in the reciprocal axes of the conventional cell."], "structure": {"cell": {"a": 15.394, "b": 5.353, "c": 8.511}, "sites": [["C", "4a", 0.1294, 0.199, 0], ["C", "4a", 0.1648, 0.8206, 0.1671], ["C", "4a", 0.1607, 0.8661, 0.6047], ["C", "4a", 0.1919, 0.0197, 0.0737], ["C", "4a", 0.19, 0.6659, 0.6938], ["C", "4a", 0.222, 0.6444, 0.2267], ["C", "4a", 0.219, 0.0403, 0.5461], ["H", "4a", 0.0358, 0.7743, 0.1009], ["H", "4a", 0.0505, 0.9554, 0.2633], ["H", "4a", 0.0602, 0.6408, 0.2734], ["H", "4a", 0.0751, 0.2467, 0.0769], ["H", "4a", 0.1024, 0.1179, 0.8925], ["H", "4a", 0.0919, 0.8861, 0.5799], ["H", "4a", 0.1442, 0.5297, 0.7379], ["H", "4a", 0.1624, 0.372, 0.9691], ["H", "4a", 0.1971, 0.4921, 0.2976], ["H", "4a", 0.1948, 0.1945, 0.4762], ["N", "4a", 0.0724, 0.7968, 0.2038], ["Cl", "4a", 0.0239, 0.2993, 0.3859]], "relaxed_in": "r²SCAN+rVV10", "starting_structure": "a measured one from the Crystallography Open Database"}, "values": {"band_gap_eV": 5.16, "gap_type": "indirect", "valence_top_at": "zone-boundary point k = (0, 0.5, 0)", "conduction_bottom_at": "Γ", "least_direct_gap_eV": 5.28, "least_direct_gap_at": "zone-boundary point k = (0, 0.5, 0)", "band_gap_with_spin_orbit_eV": 5.16}, "ground_state": {"method": "r²SCAN+rVV10", "program": "dft", "energy_above_hull_meV_per_atom": 123, "band_gap_eV": 4.41, "magnetic_order": "none"}, "notes_on_the_results": {"notes": ["Spin–orbit coupling doesn't change the gap in r²SCAN on this structure, and so is taken not to change HSE06's."]}, "run_times": {"this_property": ["HSE06 single point with band energies (76 atoms, 8 k-points, bands at 5 k-points): 45 s on 16 vCPUs (AMD EPYC).", "r²SCAN single point (76 atoms, 12 k-points): 35 s on 4 vCPUs (Intel Xeon).", "r²SCAN single point (76 atoms, 60 k-points): 21 s on 16 vCPUs (Intel Xeon).", "r²SCAN single point with band energies, 2 runs (76 atoms, 12 k-points): 14 s (bands at 19 k-points) and 53 s (bands at 37 k-points) on 16 vCPUs.", "r²SCAN+SOC single point with band energies (76 atoms, 12 k-points, with a search for the band edges over many further k-points): 2.6 min on 16 vCPUs (AMD EPYC).", "Together these used 80 vCPU-minutes.", "Of these, the runs added for a study of the band edges with spin–orbit coupling (methods run: r²SCAN, r²SCAN+SOC) used 68 vCPU-minutes.", "A calculation may also rest on runs that weren't added for it."]}}